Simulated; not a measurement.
{"formula": "BaZrMoN4", "space_group": "P2_1/m", "property": "orbital make-up of the electronic states", "method": {"name": "r²SCAN, with Löwdin's projections of the states", "program": "our DFT code", "known_error": "In our tests on 61 crystals, our DFT code and VASP agreed within 0.05 eV on a centre and 1 point on a share nine times in ten, but another choice of orbitals often changes a share by 10 to 60% of itself, and typically moves a centre by 0.1 eV, or by 0.3 for an early metal's d and 0.7 for a metal's p."}, "notes": ["Our DFT code projects the states on free atoms' orbitals, made orthogonal by Löwdin's method, and our own script averages over energy, so counts and shares are approximate.", "A shell's centre is the mean energy of the middle 80% of its filled states, over all its element's atoms, and its marks are the means around their 10% and 90% points. Its count includes its share of the bonds, so a formally empty shell has one too.", "What a shell has below the lowest energy that is counted, as in the 2s bands of N, O and F, is left out, so its count can be short.", "Energies are from the valence-band top, and states are counted down to −12 eV, or −17 for Ba 5p. A shell may have gaps between its marks, so its centre is a mean and needn't be a level. Weight in a distant band can pull a mark far out, and the centre too.", "The shares of the highest filled and the lowest empty state are means over any states that are degenerate with them. Those within 0.3 eV can differ, since a flatter band nearby can outweigh that state.", "The rest of the states lies in shells that aren't named, such as most elements' outer s, or in no orbital, as between the atoms. Most metals' empty p shells aren't projected on, so their neighbours' counts and shares take in part of that weight.", "The empty d shell of Ba is projected on for the shares, and not for the counts.", "The d shell of Ba is wide enough to take in part of the neighbours' states, so its weight in the filled states can be too high.", "These states are calculated without spin–orbit coupling, which would split Ba 5p.", "The remaining notes are on the crystal's structure and ground state.", "The gap in r²SCAN is typically 20 to 30% too narrow, by our tests."], "structure": {"cell": {"a": 5.767, "b": 5.866, "c": 7.367, "beta": 108.57}, "sites": [["Ba", "2e", 0.225, 0.25, 0.439], ["Zr", "2e", 0.321, 0.25, 0.9635], ["Mo", "2e", 0.7762, 0.25, 0.8472], ["N", "2e", -0.0002, 0.25, 0.0761], ["N", "2e", 0.9757, 0.25, 0.6942], ["N", "4f", 0.4559, 0.5125, 0.1773]], "relaxed_in": "r²SCAN", "starting_structure": "a calculated one from the Alexandria database"}, "values": {"filled_shells": {"Ba 5p": {"electrons_per_atom": 6.0, "centre_eV": -11.9, "lower_mark_eV": -13.3, "upper_mark_eV": -11.0}, "Zr 4d": {"electrons_per_atom": 2.0, "centre_eV": -2.83, "lower_mark_eV": -4.4, "upper_mark_eV": -1.3}, "Mo 4d": {"electrons_per_atom": 3.9, "centre_eV": -3.74, "lower_mark_eV": -5.1, "upper_mark_eV": -2.3}, "N 2p": {"electrons_per_atom": 4.1, "centre_eV": -2.25, "lower_mark_eV": -4.3, "upper_mark_eV": -0.6}}, "shares_within_0.3_eV_of_the_valence_band_top_percent": {"N 2p": 91, "Zr 4d": 2, "Mo 4d": 2, "Ba 5d": 1, "the rest": 4}, "shares_within_0.3_eV_of_the_conduction_band_bottom_percent": {"Zr 4d": 39, "Mo 4d": 36, "N 2p": 13, "Ba 5d": 7, "the rest": 6}, "shares_of_the_highest_filled_state_percent": {"N 2p": 93, "Mo 4d": 3, "Ba 5d": 1, "the rest": 3}, "shares_of_the_lowest_empty_state_percent": {"Mo 4d": 42, "Zr 4d": 39, "N 2p": 10, "Ba 5d": 6, "the rest": 3}}, "ground_state": {"method": "r²SCAN", "program": "our DFT code", "energy_above_hull_meV_per_atom": 63, "magnetic_order": "none"}, "notes_on_the_results": {"notes": ["The highest energy at which Ba 5p holds most of the states is −11.28 eV, and the next band begins 6.30 eV above that."]}, "run_times": {"this_property": ["Our DFT code, r²SCAN single point with density of states, 2 runs (14 atoms, 100 k-points, 800-point k-mesh for the density of states): 31 to 36 s each on 16 vCPUs (AMD EPYC).", "Of these, the runs added for the analysis of the shells (methods run: r²SCAN) used 8.3 vCPU-minutes.", "Of these, the runs added for the analysis of the band edges (methods run: r²SCAN) used 9.6 vCPU-minutes.", "A calculation may also rest on runs that weren't added for it."]}}